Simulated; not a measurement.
{"film": "amorphous In–Ga oxide (In:Ga = 1:2)", "defect": "one F in place of an O", "series": "F atoms in place of O in amorphous In–Ga oxide (In:Ga = 1:2), from site to site", "method": "Plane-wave PAW DFT in our DFT code, at the one k-point (¼, ¼, ¼) and at the film's own fixed lattice. r²SCAN found the structures, with the middle of a smooth cutoff at 330 eV in the searches and then at 540 eV. HSE06, DD-PBE0 and HISS are single points at those structures, at 510 eV. DD-PBE0 has 1/ε∞ = 0.284 of exact exchange, by the film's calculated ε∞, and HISS is a double range-separated hybrid. An even number of electrons was relaxed without spin, and then tested for a lower magnetic state in r²SCAN, but not in the hybrids. \"HSE06, relaxed\" is no single point, but has each structure converged again in HSE06. At each charge DFT relaxed starting structures about the site. Where a first round of those gave a form of the wanted sort, with an even number of electrons, a learned potential proposed more. The lowest form of that sort was taken, which needn't be the lowest in the cell. Where hops were searched, it then settled, step by step, into any lower minimum that it reaches with its charge kept, either over less than 0.2 eV or, if that minimum is no hop away, by a way no higher than its lowest hop. The film wasn't annealed about it. At +1 it's the ion F⁻ at the chosen O's site, or within 2.5 Å of it. At −1, r²SCAN searched for a form that traps two further electrons on metals, of which one lies within 4.2 Å of that site or of the ion. Where there is none, or the level (+1/−1) lies over the conduction edge, it's a shallow donor as far as this search shows, and any such trap is at most metastable. Its starts had the ion at or beside its site, so that form and level are for an ion that has had no time to diffuse away. Parting into a neutral vacancy and a distant ion is often lower, and is estimated apart, where both were calculated. That adds the vacancy's formation energy to that of the added ion that is its cell's lowest in r²SCAN, with no interaction or barrier. Charge 0 wasn't searched, since all three traps of one electron that we tested gave it to the band in a larger cell. A formation energy has the Fermi level at the same method's conduction edge, counts F from ½F₂ and O from ½O₂ at rest, and has Kumagai and Oba's correction for a charge's images. A level (q/q′) is the Fermi level at which those charges' lowest forms tie. Unless they say otherwise, levels are counted from the same method's conduction edge in the perfect cell, with its atoms at rest, so a positive one is in the band. The valence edge is that cell's highest filled level, and a level under it means that the holes would rather be in the band. Two charges' forms may lie at different places, and what is calculated from both then includes the energy of that move. The edges are from a 2×2×2 mesh through Γ. Electrons that spread over more than a quarter of the atoms are the band's, and give no value. Atoms' charges and spins, lengths and harmonic wavenumbers are r²SCAN's, the last with all but the defect's own atoms held. A free energy adds the ideal gases, those atoms' modes and an O₂'s spin states, less the chosen O's three modes for each O of the film that those atoms include or replace, and no other change in the film's vibrations or edges. To see whether the glass itself had relaxed, each of r²SCAN's forms was undone and relaxed, which can miss a gain. A form one hop away wasn't, and may include one. It's the end of a hop that was recorded, and others may end lower. In, Ga and Zn count as bonded to O, F or N within 2.65, 2.35 and 2.5 Å, and to Cl within 0.35 more. Two anions are bonded within 2.1 Å, or 2.3 with Cl. A metal's count of O leaves out an added O₂. Its bond to O is broken or made if it passes that length by 0.15 Å on both sides. Coordinates are in Å from the middle of the defect's anions, or from the O that has most of a lone hole, as are a form's distances to the chosen site and to other forms. The film's change leaves out any atom that is added or taken out, with its bonds.", "film's_making": "The film is modelled by 8 cubic, periodic and stoichiometric cells of 180 atoms, with no surface and no hydrogen of their own. A learned potential cooled each from a melt, at 10 K/ps from 1,900 to 700 K, at no pressure. r²SCAN relaxed the cells to zero pressure, though a cube keeps a shear stress of about 1 GPa, and aged them: it put a vacancy (neutral, and +2) or a proton at each O, or a hydride beside each metal atom, relaxed, undid that and relaxed again, and kept any form that was over 0.04 eV lower with no O–O or metal–metal bond. A wider search can still find lower ones. A sputtered or ALD film isn't made so, and its structure may differ.", "known_errors": "At 30 sites of ten such defects in three compositions, r²SCAN's search was repeated with up to twice the starts and other random shakes. Of their 55 forms, 51 kept their energy within 0.05 eV. The other four differed by 0.3 to 0.5 eV (20 to 35% of r²SCAN's mean gap), two each way, so a search can miss a lower form. The two that fell were among the five traps beside F or Cl, so the level (+1/−1) may well be too high, there by 0.15 eV. In cells four times as large, relaxed again in r²SCAN at the lower cutoff and with no new search, 55 formation energies moved by 0.13 eV, and 39 levels by 0.12 (root mean squares; both about 9% of that gap). Those of charged added O, of two holes and of two trapped electrons moved by up to 0.5. At the same structures, 16 r²SCAN levels differed in VASP by 0.04 eV, and 47 formation energies by 0.08 (root mean squares; 3 and 6% of that gap). From each method's conduction edge, 27 two-electron levels of added O, and of N, F or Cl in an O's place, lay on average 0.60 eV higher in r²SCAN than in the RPA with G₀W₀'s edge, and 0.42 higher in HSE06 (20 and 14% of G₀W₀'s gap). DD-PBE0's and HISS's differed from the RPA's by 2 and 4% of it (root mean squares).", "lab_check": "No energy or level of this defect in an amorphous film was compared with a measurement, so those and their trends with composition are unchecked. In crystals, the enthalpies of making ZnF₂ and GaF₃ from their metals' oxides and F₂, with O₂ given off, were compared with measured ones, at 298 K and with r²SCAN's harmonic modes. HSE06's were 2.5% off (0.05 eV for each F; a root mean square), within our bar of 0.2 eV, r²SCAN's and DD-PBE0's 3%, and HISS's 6%. In crystalline In₂O₃ and ZnO, r²SCAN's search found no form that traps further electrons. That agrees with measured films of In₂O₃ and (Mg,Zn)O, in which F is a shallow donor, though most of their F gives no carrier. HSE06's gap of amorphous InGaZnO₄ is 21% under measured ones, and DD-PBE0's and HISS's are 8 to 9% over.", "cell": {"atoms": "In24 Ga48 O108", "side_Å": 13.04, "film's_density_g/cm³": 5.82}, "site": "cell 5, site 87 (In2Ga2), an O that was chosen at random, apart from its cell's others", "that_O_in_the_perfect_film": {"its_metals_(and_how_many_O_each_has)": "Ga at 1.85 Å (4 O), In at 2.12 Å (5 O), In at 2.19 Å (6 O), Ga at 2.21 Å (5 O)", "Bader_charge_e": -1.31, "electron's_potential_energy_over_the_mean_at_O_eV": -0.64, "atoms_within_3.5_Å_of_it_xyz": "O 0.00 0.00 0.00; Ga -1.31 1.03 0.81; In -0.47 -1.30 -1.62; In 1.56 -1.03 1.15; Ga 1.59 0.93 -1.22; O 0.28 0.38 -2.60; O 2.66 0.62 0.29; O 1.88 -1.89 -0.79; O -0.30 1.90 2.07; O -2.91 0.07 0.67; O -2.19 2.39 -0.07; O 0.23 -2.65 1.91; O 1.01 -0.32 3.16; O -2.42 -1.94 -1.27; O 1.30 2.72 -1.57"}, "cell's_gap_eV": {"r²SCAN": 1.83, "HSE06": 2.89, "DD-PBE0": 3.92, "HISS": 3.87, "HSE06, relaxed": 2.94}, "calculated_static_permittivity_in_the_correction": 12.8, "charges": [{"charge": "+1", "starting_structures": "23", "it_is": "a fluoride ion", "its_anions": [{"atom": "F", "its_metals_(and_how_many_O_each_has)": "Ga at 2.08 Å (4 O), In at 2.23 Å (4 O), In at 2.26 Å (5 O)", "Bader_charge_e": -0.8}], "from_the_chosen_site_Å": 2.8, "film's_change": {"furthest_move": "O by 2.61 Å", "move_over_0.5_Å": "11 O, 3 In and 1 Ga", "bonds_broken": "4 In–O and 5 Ga–O", "bonds_made": "6 In–O and 5 Ga–O"}, "atoms_within_3.5_Å_xyz": "F 0.00 0.00 0.00; Ga -2.00 0.47 -0.34; In 0.52 1.08 -1.89; In -0.14 0.08 2.26; O 1.86 -0.23 1.61; O -1.35 0.16 -2.09; O -2.09 -0.20 1.37; O -1.38 2.22 -0.21; O 1.47 2.34 -0.40; O 1.58 -2.29 -1.09; O -1.68 -2.51 -0.80; Ga 0.00 3.22 0.56; O -0.45 2.22 2.43; In 2.30 -2.25 0.94; Ga 0.04 -3.29 -0.72; O 1.35 -0.37 -3.07", "its_own_atoms'_wavenumbers_cm⁻¹": [401, 318, 217], "formation_energy_eV": {"r²SCAN": -1.19, "HSE06": -0.85, "DD-PBE0": -0.42, "HISS": -0.41, "HSE06, relaxed": -0.81}, "of_which_the_images'_correction_in_r²SCAN_eV": 0.07, "to_add_for_a_free_energy_eV": {"against": "1 bar of F₂ and 0.2 bar of O₂"}}, {"charge": "−1", "starting_structures": "45, of which 23 shared their charge with a band, or had no bond to hold it", "it_is": "a fluoride ion, with two electrons trapped near it", "its_anions": [{"atom": "F", "its_metals_(and_how_many_O_each_has)": "Ga at 2.02 Å (4 O), In at 2.19 Å (5 O), In at 2.35 Å (4 O)", "Bader_charge_e": -0.8}], "trapped_electrons": {"of_the_highest_filled_level": "Ga with 3 O has 23% (and gains 0.77 e), In with 4 O has 12% (and gains 0.34 e)", "closest_of_those_metals": "Ga–In at 2.79 Å, against 3.46 in the perfect film"}, "from_the_chosen_site_Å": 2.77, "film's_change": {"furthest_move": "Ga by 0.41 Å"}, "atoms_within_3.5_Å_xyz": "F 0.00 0.00 0.00; Ga -1.89 0.61 -0.37; In -0.11 -0.09 2.18; In 0.88 1.10 -1.88; O -1.15 0.47 -2.07; O 1.88 -0.42 1.48; O -2.08 -0.26 1.28; O -1.49 2.38 0.04; O 1.70 -2.24 -1.13; Ga 0.29 3.14 -0.08; O -1.61 -2.57 -0.94; O -0.39 1.93 2.62; In 3.03 1.23 0.63; Ga 0.17 -3.23 -0.82", "its_own_atoms'_wavenumbers_cm⁻¹": [431, 338, 167], "trapped_electrons'_Kohn–Sham_level_from_the_conduction_edge_eV": {"r²SCAN": -0.96, "HSE06": -1.61, "DD-PBE0": -2.53, "HISS": -2.21, "HSE06, relaxed": -1.66}, "formation_energy_eV": {"r²SCAN": 1.05, "HSE06": 0.91, "DD-PBE0": 0.49, "HISS": 0.71, "HSE06, relaxed": 0.87}, "of_which_the_images'_correction_in_r²SCAN_eV": 0.12, "to_add_for_a_free_energy_eV": {"against": "1 bar of F₂ and 0.2 bar of O₂"}}], "between_the_charges'_forms_in_r²SCAN_Å": {"+1 and −1": 0.2}, "levels_from_the_conduction_edge_eV": {"(+1/−1)": {"r²SCAN": 1.12, "HSE06": 0.88, "DD-PBE0": 0.45, "HISS": 0.56, "HSE06, relaxed": 0.84}}, "stablest_of_these_charges_at_the_conduction_edge,_before_any_hop": {"r²SCAN": "+1", "HSE06": "+1", "DD-PBE0": "+1", "HISS": "+1", "HSE06, relaxed": "+1"}, "those_methods_agree_on_it": true, "formation_energy_of_this_site's_bare_vacancy,_before_any_settling_elsewhere,_by_charge_eV": {"+2": {"r²SCAN": 4.32, "HSE06": 4.61, "DD-PBE0": 5.57, "HISS": 5.85, "HSE06, relaxed": 4.69}, "0": {"r²SCAN": 3.95, "HSE06": 3.76, "DD-PBE0": 3.85, "HISS": 4.24, "HSE06, relaxed": 3.76}}, "if_it_parts_into_that_vacancy_and_a_distant_ion": {"added_ions_compared_in_this_cell": 2, "formation_energy_of_the_lowest_at_−1_eV": {"r²SCAN": -3.45, "HSE06": -3.41, "DD-PBE0": -3.91, "HISS": -4.06, "HSE06, relaxed": -3.43}, "its_sum_with_the_neutral_vacancy's_eV": {"r²SCAN": 0.5, "HSE06": 0.36, "DD-PBE0": -0.06, "HISS": 0.18, "HSE06, relaxed": 0.33}, "that_sum_over_the_searched_form_at_−1_eV": {"r²SCAN": -0.55, "HSE06": -0.55, "DD-PBE0": -0.55, "HISS": -0.53, "HSE06, relaxed": -0.54}, "level_(+1/−1)_with_that_sum,_from_the_conduction_edge_eV": {"r²SCAN": 0.84, "HSE06": 0.6, "DD-PBE0": 0.18, "HISS": 0.3, "HSE06, relaxed": 0.57}}, "notes": ["At charge +1, this is the form into which it settled while its hops were searched, 0.64 eV under the first search's lowest in r²SCAN. ", "At charge −1 the ion lies 2.8 Å from its site, so that form may be better seen as an added ion near a neutral vacancy.", "At charge +1, it settled outside the places or the bonding that were searched, and the values are for where it went.", "At charge +1, the film doesn't go back once the defect is undone, but in r²SCAN stays 0.10 eV over where it began.", "In r²SCAN, HSE06, DD-PBE0, HISS and relaxed HSE06 it's a shallow donor here, unless the ion can leave its site behind, and this form at −1 is at most metastable."], "note_on_the_runs": "A run of rough relaxations has up to four, with the time of all and the steps of the longest.", "run_times": ["rough r²SCAN relaxations of a search, in our DFT code, 30 runs (180 atoms): 89 to 1,946 s each on 4 vCPUs (AMD EPYC, Intel Xeon).", "relaxations with a learned potential, and not DFT (180 atoms): 7 s on one shared H100.", "r²SCAN relaxation and single point, in our DFT code, 5 runs (180 atoms): 277 to 340 s each on 8 vCPUs (AMD EPYC, Intel Xeon).", "single points in HSE06, DD-PBE0, HISS, with the search for lower states, in our DFT code, 4 runs (180 atoms): 39 to 68 s each on one H100.", "HSE06 relaxation and single point, in our DFT code, 4 runs (180 atoms): 24 to 27 s each on one H100.", "r²SCAN force constants by finite differences, in our DFT code, 4 runs (180 atoms): 272 to 478 s each on 8 vCPUs (AMD EPYC, Intel Xeon).", "the molecule F₂ in each method, with its modes, in our DFT code (2 atoms): 392 s on 8 vCPUs (Intel Xeon).", "the molecule O₂ in each method, in our DFT code (2 atoms): 44 s on one H200.", "single points in r²SCAN, HSE06, DD-PBE0, HISS, with the search for lower states, in our DFT code (180 atoms): 138 s on one H100.", "single points in HSE06, with the search for lower states, in our DFT code (180 atoms): 41 s on one H100."]}